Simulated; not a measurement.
{"formula": "C5H5CuIN3O", "space_group": "C2/c", "property": "band gap under pressure", "method": {"name": "r²SCAN+rVV10, from cells of slightly less and more volume with the shape and atoms relaxed, at 0 K", "program": "dft", "known_error": "In our tests of r²SCAN on nine mostly stiff crystals without moments, the gap's dE/d ln V was on average 1.0 eV from the measured one and its dE/dP 7 meV per GPa, though a soft crystal's error per GPa can be many times that."}, "notes": ["Its molecules, chains or layers are only weakly bound to one another, so the modulus, and any slope per GPa, is rough.", "The slopes leave out spin–orbit coupling, which can change them.", "The remaining notes are on the crystal's structure and ground state.", "r²SCAN binds monovalent Cu in halides too weakly against divalent Cu and the metal, by 0.3 to 0.5 eV for each Cu atom in our tests against measurement. So it makes the real CuCl, CuBr and CuI unstable, and halides with less Cu too stable.", "r²SCAN+rVV10 puts Cu's and Ag's filled d levels too high, so such a compound's gap is typically 0.6 to 1.1 eV too narrow, and can close."], "caution": "Some of these results are doubtful; see the notes after them.", "values": {"gap_slope_with_pressure_meV_per_GPa": -21.4, "gap_slope_with_log_volume_eV": 0.35, "least_direct_gap_slope_with_log_volume_eV": 0.47, "hydrostatic_bulk_modulus_GPa": 16.4}, "structure": {"cell": {"a": 29.19, "b": 3.965, "c": 14.277, "beta": 110.74}, "sites": [["Cu", "8f", 0.2314, 0.1709, 0.2889], ["C", "8f", 0.0467, 0.259, 0.6211], ["C", "8f", 0.0819, 0.0797, 0.7099], ["C", "8f", 0.101, 0.1863, 0.3598], ["C", "8f", 0.1293, 0.0313, 0.712], ["C", "8f", 0.1483, 0.2429, 0.3616], ["O", "8f", 0.0627, 0.4007, 0.5615], ["N", "8f", -0.0003, 0.2539, 0.6118], ["N", "8f", 0.0673, 0.0287, 0.2836], ["N", "8f", 0.1626, 0.134, 0.2873], ["H", "8f", 0.0117, 0.1336, 0.8376], ["H", "8f", 0.0249, 0.3705, 0.9495], ["H", "8f", 0.0903, 0.2693, 0.4217], ["H", "8f", 0.1403, 0.1238, 0.6518], ["H", "8f", 0.1751, 0.3772, 0.4227], ["I", "8f", 0.2204, 0.1664, 0.0998]], "relaxed_in": "r²SCAN+rVV10", "starting_structure": "a measured one from the Crystallography Open Database"}, "ground_state": {"method": "r²SCAN+rVV10", "program": "dft", "energy_above_hull_meV_per_atom": 188, "band_gap_eV": 0.71, "band_gap_with_spin_orbit_eV": 0.67, "magnetic_order": "none"}, "notes_on_the_results": {"notes": ["With 2% less and more volume (steps of 0.02 in ln V), and the shape and atoms relaxed, the pressure changes by +0.35 and −0.30 GPa, which is a bulk modulus of 16.4 GPa. Each 1% of volume changes a by 0.09%, b by 0.44% and c by 0.53%, and the angles too.", "The r²SCAN+rVV10 gap changes by −5 meV when squeezed and by +9 meV when stretched, so dE/d ln V is 0.35 eV and dE/dP is −21.4 meV per GPa. The two sides differ, so that slope is rough.", "The least direct gap changes by −9 meV when squeezed and by +10 meV when stretched, so its dE/d ln V is 0.47 eV and its dE/dP is −28.9 meV per GPa.", "A slope of under 1 eV in the volume is within the method's error, so even its sign is unsure."]}, "run_times": {"this_property": ["r²SCAN+rVV10 relaxation in a fixed cell, 9 runs (64 atoms, 48 k-points): from 13 s (1 step) to 2.8 min (9 steps) on 16 vCPUs, summing to 12 min.", "r²SCAN+rVV10 single point with band energies, 3 runs (64 atoms, 40 k-points, bands at 28 k-points): 39 to 53 s each on 16 vCPUs (Intel Xeon), summing to 2.2 min.", "Together these used 3.8 vCPU-hours."]}}